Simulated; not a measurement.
{"material": "amorphous SiO₂/largely crystalline HfO₂ with an oxide layer of 50% La and 50% Zr", "family": "dipole layers between amorphous silica and largely crystalline hafnia", "design": {"dopant": "Zr", "codopant": "La", "share": 50}, "added_cations_1e14_per_cm2": {"La": 3.63, "Zr": 3.63}, "method": "Learned potentials made this structure. NEP89 quenched the two films, and PET-MAD relaxed them, and then, with every mass set to 25 u, melted the middle of the stack at 5000 K, held it at 3200 K for 4.5 ps, cooled it to 1400 K in 9 ps and then to 100 K, and relaxed it. r²SCAN at 500 eV (PAW, Γ point, dipole correction) then relaxed it for up to 12 steps, towards 0.12 eV/Å. Atoms tagged 0 stayed where the potentials put them, and those tagged 2 moved as one body. The undoped stacks' and crystalline oxides' values were calculated beforehand in the DFT code, with the same PAW files. A threshold shift is the vacuum step of a blank, which is the same stack with a layer of HfO₂, less this stack's.", "check_against_measurements": "This method missed its check: for six elements, differences between mean shifts were 0.32 V off, where 0.25 was allowed and predicting no change gives 0.44. That supports a large change's direction, and not its size. The other quantities are unchecked. No measured shift was compared for Zr.", "limits": "There is no silicon channel, gate metal or fixed charge, and the layer was put at the interface by hand. The potentials have no explicit long-range electrostatics. PET-MAD's energies favour large dipoles more than r²SCAN's do, so it probably exaggerates differences between layers. The slab's free faces can set its gap. The melt's height is fixed by an assumed volume for each oxide, which the added thickness mostly repeats.", "note": "This is one small glass. Its step scatters from glass to glass by 0.6 to 1.2 V, depending on the layer, so only the mean of many is a prediction. A state's shares are as the DFT code divides it among the atoms, and another division would give other shares.", "zero_of_the_shifts": "The blank only adds HfO₂ to HfO₂, which should shift nothing, yet its vacuum step lies 0.26 ± 0.05 V from that of the stack with no layer, for an unknown cause. So the zero of these shifts is unsure by about that much, and those from the blank were mostly more negative than the measured ones.", "threshold_shift_of_all_cells_V": {"mean": -0.437, "standard_error": 0.067, "cells": 128, "mean_from_the_stack_with_no_layer": -0.173}, "r2SCAN": {"vacuum_step_hafnia_less_silica_eV": -1.628, "slab_gap_eV": 4.041, "highest_filled_state_shares": {"Si": 0.0, "O": 0.94, "Hf": 0.02, "Zr": 0.02, "La": 0.02}, "lowest_empty_state_shares": {"Si": 0.0, "O": 0.4, "Hf": 0.6, "Zr": 0.0, "La": 0.0}, "threshold_shift_V": 0.255, "largest_force_left_eV_per_angstrom": 0.081, "dopants": {"La": {"effective_coordination_number": 5.96, "oxygen_bond_angstrom": 2.438, "share_of_its_oxygens_on_Si": 0.33, "share_of_its_oxygens_on_Hf": 0.56}, "Zr": {"effective_coordination_number": 5.54, "oxygen_bond_angstrom": 2.104, "share_of_its_oxygens_on_Si": 0.2, "share_of_its_oxygens_on_Hf": 0.65}}, "Si_O_Si_bridges": 44, "oxygens_on_one_Si": 8, "O_O_bonds": 0}, "structure_from_the_learned_potentials": {"cell_angstrom": [10.5, 10.5, 29.0], "elements": "Si Si Si O Si O Si O O O O Si Si Si Si O O Si O Si Si O O Si O Si O O Si O O Si O Si O Si Si O Si Si Si O O O O O O O O Si O O O O Si O O O O O O O O O O O O O O O O O O Hf Hf O O O O O O O O O Hf O O O O O O O O Hf O O O Hf O Hf O O Hf O Hf Hf Hf O O O Hf O O Hf Hf O O Hf O O Hf Hf O O O Hf Hf O O Hf Hf O Hf O O O O Hf Hf O O Hf O O Zr O La O O O Zr O O O O Zr O O La La O O La Zr O O", "tags": "1011110001110111010111011010011010000100011100000101010010010000010101112111121121112221222121112212112211222222221122221121211112112121121212211111111111111111111111", "positions_angstrom": [[3.252, 5.453, 11.117], [4.583, 10.281, 6.036], [5.298, 7.599, 10.958], [0.055, 9.147, 9.8], [8.398, 7.436, 14.968], [8.46, 4.011, 9.956], [7.96, 3.932, 8.422], [3.571, 0.845, 5.278], [2.392, 4.998, 7.54], [1.672, 5.554, 14.707], [5.778, 6.955, 9.543], [8.247, 8.072, 11.833], [2.43, 1.911, 5.795], [3.857, 0.007, 11.158], [4.817, 2.825, 10.427], [4.57, 9.073, 10.767], [4.439, 0.126, 7.639], [8.525, 4.803, 13.76], [9.932, 1.533, 7.294], [7.72, 3.648, 11.328], [9.815, 10.33, 10.667], [4.404, 6.446, 11.72], [4.771, 2.489, 8.817], [1.124, 4.801, 13.383], [6.167, 3.5, 10.903], [3.667, 1.329, 8.441], [3.051, 6.16, 9.678], [2.744, 3.464, 5.367], [8.448, 7.494, 6.593], [7.227, 1.671, 16.662], [3.285, 10.379, 12.653], [3.612, 7.319, 6.323], [8.176, 3.413, 14.536], [7.721, 10.218, 5.854], [0.664, 5.128, 5.674], [2.115, 6.365, 8.372], [6.062, 6.389, 8.062], [7.664, 4.891, 12.387], [2.249, 4.91, 5.915], [8.604, 1.15, 8.148], [9.87, 1.815, 5.691], [7.909, 0.313, 14.298], [9.008, 7.241, 10.61], [8.603, 9.624, 11.541], [9.361, 3.34, 5.353], [0.924, 1.578, 5.226], [7.606, 2.42, 7.963], [9.434, 7.773, 7.871], [8.337, 8.736, 5.552], [10.025, 7.67, 9.372], [4.711, 6.505, 7.201], [3.084, 0.607, 9.809], [7.852, 10.403, 7.467], [4.872, 1.382, 11.284], [9.651, 4.77, 6.097], [9.295, 4.494, 7.669], [0.693, 6.578, 9.134], [6.132, 10.405, 5.509], [3.072, 6.178, 5.267], [0.255, 0.594, 11.679], [4.128, 8.732, 5.737], [7.008, 7.414, 7.287], [8.808, 6.131, 5.762], [6.715, 4.896, 8.051], [2.352, 7.602, 7.333], [1.944, 5.34, 12.075], [8.712, 0.802, 5.111], [3.678, 3.874, 10.891], [2.51, 1.845, 7.422], [9.032, 0.835, 9.645], [6.65, 7.854, 11.802], [8.182, 2.326, 12.097], [8.716, 1.693, 23.816], [1.493, 6.982, 20.014], [6.782, 0.046, 20.015], [0.159, 5.214, 20.179], [0.691, 7.395, 18.193], [8.685, 3.444, 21.861], [5.362, 2.925, 15.18], [0.131, 3.108, 18.549], [1.031, 8.679, 23.889], [3.146, 6.38, 16.929], [2.934, 3.396, 18.135], [0.142, 5.182, 16.858], [4.84, 5.182, 22.345], [8.719, 8.686, 23.825], [8.683, 10.433, 21.869], [8.682, 7.762, 13.38], [5.96, 3.435, 22.049], [3.47, 1.686, 23.827], [8.688, 6.944, 21.86], [1.475, 1.73, 20.504], [0.715, 6.938, 22.06], [1.642, 3.545, 19.757], [7.026, 8.13, 15.592], [5.247, 5.085, 20.151], [3.471, 8.677, 23.816], [7.429, 6.935, 23.442], [2.699, 8.522, 19.837], [10.096, 5.19, 22.347], [8.218, 3.675, 17.796], [4.156, 8.98, 16.679], [7.424, 3.439, 23.442], [3.436, 6.915, 21.867], [6.897, 6.959, 19.785], [1.576, 10.372, 19.884], [10.096, 8.685, 22.358], [3.43, 10.438, 21.871], [3.431, 3.426, 21.862], [3.469, 5.173, 23.822], [10.096, 1.687, 22.354], [1.029, 1.688, 23.884], [1.026, 5.187, 23.879], [7.427, 10.437, 23.45], [4.298, 8.99, 18.664], [7.766, 5.104, 19.942], [0.708, 3.437, 22.063], [2.18, 10.433, 23.459], [6.28, 8.683, 23.873], [0.709, 10.434, 22.076], [6.695, 3.369, 19.801], [4.289, 5.136, 18.278], [6.275, 5.186, 23.871], [7.981, 5.825, 14.924], [8.716, 5.194, 23.812], [9.474, 5.072, 18.455], [1.209, 6.921, 16.159], [5.377, 7.095, 18.392], [5.47, 1.686, 20.312], [2.179, 6.929, 23.452], [9.511, 8.676, 18.431], [0.088, 8.65, 20.296], [4.839, 1.687, 22.351], [8.441, 6.862, 18.333], [6.277, 1.692, 23.874], [7.916, 8.818, 19.741], [5.458, 8.762, 20.344], [4.847, 8.681, 22.349], [7.061, 10.235, 15.945], [5.955, 10.436, 22.065], [7.951, 1.645, 19.552], [2.18, 3.433, 23.45], [5.961, 6.931, 22.051], [2.659, 5.439, 19.572], [3.253, 9.763, 14.702], [1.142, 3.215, 13.715], [6.168, 1.68, 13.466], [3.156, 0.209, 18.704], [10.023, 5.137, 13.272], [2.728, 1.052, 15.649], [6.822, 3.785, 16.183], [8.569, 10.054, 17.312], [4.265, 7.939, 14.281], [10.156, 1.842, 16.024], [5.621, 3.481, 18.11], [4.899, 7.25, 15.913], [0.079, 0.1, 18.609], [1.732, 8.636, 15.294], [4.418, 1.51, 17.126], [9.905, 1.443, 13.572], [5.896, 10.276, 18.224], [9.681, 7.698, 15.897], [1.431, 3.228, 16.127], [9.168, 1.594, 17.712], [5.285, 0.154, 15.073], [5.55, 5.359, 16.454]]}, "structure_after_r2SCAN": {"cell_angstrom": [10.5, 10.5, 29.0], "elements": "Si Si Si O Si O Si O O O O Si Si Si Si O O Si O Si Si O O Si O Si O O Si O O Si O Si O Si Si O Si Si Si O O O O O O O O Si O O O O Si O O O O O O O O O O O O O O O O O O Hf Hf O O O O O O O O O Hf O O O O O O O O Hf O O O Hf O Hf O O Hf O Hf Hf Hf O O O Hf O O Hf Hf O O Hf O O Hf Hf O O O Hf Hf O O Hf Hf O Hf O O O O Hf Hf O O Hf O O Zr O La O O O Zr O O O O Zr O O La La O O La Zr O O", "tags": "1011110001110111010111011010011010000100011100000101010010010000010101112111121121112221222121112212112211222222221122221121211112112121121212211111111111111111111111", "positions_angstrom": [[3.409, 5.541, 11.002], [4.583, 10.281, 6.036], [5.422, 7.664, 10.95], [0.106, 9.155, 9.724], [8.776, 7.516, 14.892], [8.516, 4.096, 9.923], [7.96, 3.932, 8.422], [3.571, 0.845, 5.278], [2.392, 4.998, 7.54], [2.054, 5.695, 14.476], [5.869, 6.983, 9.545], [8.363, 8.109, 11.788], [2.43, 1.911, 5.795], [3.958, 0.05, 11.132], [4.921, 2.857, 10.406], [4.7, 9.134, 10.748], [4.439, 0.126, 7.639], [8.84, 4.912, 13.661], [9.932, 1.533, 7.294], [7.847, 3.733, 11.315], [9.896, 10.346, 10.598], [4.522, 6.51, 11.683], [4.771, 2.489, 8.817], [1.39, 4.936, 13.213], [6.286, 3.49, 10.946], [3.667, 1.329, 8.441], [3.175, 6.252, 9.582], [2.744, 3.464, 5.367], [8.448, 7.494, 6.593], [7.736, 1.817, 16.532], [3.423, 10.446, 12.639], [3.612, 7.319, 6.323], [8.635, 3.507, 14.436], [7.721, 10.218, 5.854], [0.664, 5.128, 5.674], [2.115, 6.365, 8.372], [6.062, 6.389, 8.062], [7.85, 4.976, 12.375], [2.249, 4.91, 5.915], [8.604, 1.15, 8.148], [9.87, 1.815, 5.691], [8.301, 0.424, 14.17], [9.066, 7.244, 10.578], [8.686, 9.657, 11.472], [9.361, 3.34, 5.353], [0.924, 1.578, 5.226], [7.606, 2.42, 7.963], [9.434, 7.773, 7.871], [8.337, 8.736, 5.552], [10.063, 7.672, 9.344], [4.711, 6.505, 7.201], [3.12, 0.614, 9.82], [7.852, 10.403, 7.467], [4.972, 1.416, 11.245], [9.651, 4.77, 6.097], [9.295, 4.494, 7.669], [0.716, 6.558, 9.15], [6.132, 10.405, 5.509], [3.072, 6.178, 5.267], [0.408, 0.584, 11.555], [4.128, 8.732, 5.737], [7.008, 7.414, 7.287], [8.808, 6.131, 5.762], [6.715, 4.896, 8.051], [2.352, 7.602, 7.333], [2.05, 5.478, 11.853], [8.712, 0.802, 5.111], [3.829, 3.963, 10.83], [2.51, 1.845, 7.422], [9.06, 0.864, 9.636], [6.766, 7.901, 11.811], [8.406, 2.427, 12.032], [9.451, 1.868, 23.624], [2.061, 7.135, 19.783], [7.39, 0.203, 19.796], [0.754, 5.375, 19.979], [1.215, 7.531, 17.991], [9.421, 3.618, 21.67], [5.832, 3.049, 15.041], [0.666, 3.274, 18.344], [1.766, 8.854, 23.698], [3.593, 6.462, 16.733], [3.47, 3.566, 17.938], [0.623, 5.326, 16.661], [5.575, 5.356, 22.154], [9.454, 8.86, 23.634], [9.418, 10.607, 21.678], [8.914, 7.795, 13.287], [6.695, 3.609, 21.858], [4.205, 1.86, 23.636], [9.424, 7.118, 21.668], [1.955, 1.892, 20.279], [1.451, 7.112, 21.868], [2.18, 3.71, 19.54], [7.446, 8.247, 15.538], [5.897, 5.296, 19.953], [4.207, 8.851, 23.624], [8.165, 7.109, 23.25], [3.268, 8.672, 19.677], [10.831, 5.364, 22.155], [8.714, 3.834, 17.67], [4.53, 9.065, 16.568], [8.159, 3.613, 23.25], [4.172, 7.089, 21.676], [7.445, 7.092, 19.581], [2.119, 10.526, 19.677], [10.831, 8.859, 22.167], [4.166, 10.613, 21.679], [4.166, 3.6, 21.67], [4.205, 5.347, 23.63], [10.832, 1.861, 22.162], [1.764, 1.862, 23.692], [1.762, 5.362, 23.688], [8.162, 10.611, 23.258], [4.852, 9.141, 18.517], [8.383, 5.267, 19.813], [1.443, 3.611, 21.872], [2.916, 10.607, 23.267], [7.016, 8.857, 23.682], [1.444, 10.609, 21.884], [7.331, 3.534, 19.584], [4.835, 5.287, 18.107], [7.01, 5.36, 23.679], [8.357, 5.898, 14.888], [9.452, 5.368, 23.621], [10.011, 5.221, 18.282], [1.682, 7.035, 15.969], [5.898, 7.25, 18.194], [6.106, 1.852, 20.109], [2.914, 7.103, 23.261], [10.058, 8.83, 18.236], [0.691, 8.82, 20.092], [5.574, 1.861, 22.16], [8.969, 7.008, 18.145], [7.012, 1.866, 23.683], [8.509, 8.974, 19.563], [6.076, 8.921, 20.148], [5.583, 8.855, 22.157], [7.533, 10.37, 15.852], [6.69, 10.61, 21.873], [8.567, 1.792, 19.38], [2.915, 3.607, 23.259], [6.697, 7.106, 21.859], [3.248, 5.591, 19.432], [3.631, 9.899, 14.653], [1.483, 3.355, 13.522], [6.46, 1.684, 13.33], [3.724, 0.368, 18.566], [10.298, 5.276, 13.129], [3.21, 1.249, 15.53], [7.295, 3.918, 16.035], [9.118, 10.201, 17.126], [4.703, 8.122, 14.138], [10.67, 2.007, 15.838], [6.156, 3.645, 17.954], [5.335, 7.383, 15.75], [0.645, 0.248, 18.383], [2.103, 8.808, 15.196], [4.948, 1.676, 17.012], [10.244, 1.597, 13.437], [6.449, 10.404, 18.016], [10.117, 7.799, 15.719], [1.976, 3.381, 15.903], [9.721, 1.743, 17.522], [5.722, 0.249, 15.024], [5.989, 5.484, 16.27]]}, "run_times": ["melt and quench of 2 cells with the learned potential PET-MAD, 64 runs (166 atoms): 2,901 to 5,282 s each on 4 vCPUs (AMD EPYC, Intel Xeon).", "r²SCAN relaxation, 128 runs (166 atoms): 140 to 1,942 s each on 16 vCPUs (AMD EPYC, Intel Xeon).", "HSE06 single point, 4 runs (166 atoms): 425 to 568 s each on 16 vCPUs (AMD EPYC)."]}